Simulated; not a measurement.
{"material": "amorphous SiO₂/largely crystalline HfO₂ with an oxide layer of 50% Ba and 50% Tl, at 10.9×10¹⁴ cations/cm²", "family": "thinner and thicker dipole layers between amorphous silica and largely crystalline hafnia", "design": {"dopant": "Tl", "codopant": "Ba", "share": 50, "cations": 12}, "added_cations_1e14_per_cm2": {"Ba": 5.44, "Tl": 5.44}, "method": "Learned potentials made this structure. NEP89 quenched the two films, and PET-MAD relaxed them, and then, with every mass set to 25 u, melted the middle of the stack at 5000 K, held it at 3200 K for 4.5 ps, cooled it to 1400 K in 9 ps and then to 100 K, and relaxed it. r²SCAN at 500 eV (PAW, Γ point, dipole correction) then relaxed it for up to 12 steps, towards 0.12 eV/Å. Atoms tagged 0 stayed where the potentials put them, and those tagged 2 moved as one body. The undoped stacks' and crystalline oxides' values were calculated beforehand in the DFT code, with the same PAW files. A threshold shift is the vacuum step of a blank, which is the same stack with a layer of HfO₂, less this stack's. The blank's layer has as many cations as this one. What HSE06 adds to the blank is taken from a blank with eight. No cell was tested for whether bonds still join the silica to the hafnia.", "check_against_measurements": "At this dose the method failed its check. With La, Al and Y, mean shifts from the blank were 0.37 V off, where predicting no shift gives 0.29, though the three came out in the measured order. From the stack with no layer, which wasn't the check's zero, they were 0.20 V off. The measured values were interpolated or scaled from other doses, and the other elements and quantities are unchecked at this one. No measured shift was compared for Ba. No measured shift was compared for Tl.", "limits": "There is no silicon channel, gate metal or fixed charge, and the layer was put at the interface by hand. The potentials have no explicit long-range electrostatics. PET-MAD's energies favour large dipoles more than r²SCAN's do, so it probably exaggerates differences between layers. The slab's free faces can set its gap. The melt's height is fixed by an assumed volume for each oxide, which the added thickness mostly repeats.", "note": "This is one small glass. Its step scatters from glass to glass by 0.6 to 1.2 V, depending on the layer, so only the mean of many is a prediction. A state's shares are as the DFT code divides it among the atoms, and another division would give other shares.", "zero_of_the_shifts": "The blank only adds HfO₂ to HfO₂, which should shift nothing, yet its vacuum step lies 0.41 ± 0.05 V from that of the stack with no layer, for an unknown cause. So the zero of these shifts is unsure by about that much, and those from the blank were mostly more negative than the measured ones.", "threshold_shift_of_all_cells_V": {"mean": -1.543, "standard_error": 0.081, "cells": 124, "mean_from_the_stack_with_no_layer": -1.138}, "r2SCAN": {"vacuum_step_hafnia_less_silica_eV": -0.453, "slab_gap_eV": 2.666, "highest_filled_state_shares": {"O": 0.62, "Si": 0.0, "Hf": 0.02, "Ba": 0.03, "Tl": 0.33}, "lowest_empty_state_shares": {"O": 0.27, "Si": 0.01, "Hf": 0.01, "Ba": 0.07, "Tl": 0.64}, "threshold_shift_V": -1.378, "largest_force_left_eV_per_angstrom": 0.135, "dopants": {"Ba": {"effective_coordination_number": 5.02, "oxygen_bond_angstrom": 2.699, "share_of_its_oxygens_on_Si": 0.54, "share_of_its_oxygens_on_Hf": 0.46}, "Tl": {"effective_coordination_number": 2.5, "oxygen_bond_angstrom": 2.472, "share_of_its_oxygens_on_Si": 0.42, "share_of_its_oxygens_on_Hf": 0.58}}, "Si_O_Si_bridges": 43, "oxygens_on_one_Si": 10, "O_O_bonds": 0}, "structure_from_the_learned_potentials": {"cell_angstrom": [10.5, 10.5, 31.0], "elements": "O Si O Si O O O Si Si Si Si O O O O O O O Si O O O O O O O O Si Si O O O Si Si Si Si O O O O O Si O Si Si O O Si O O O Si Si Si O O Si O O O O O O O O O O Si Si O O Si O O O Hf Hf O O O O Hf Hf O O Hf O O O Hf Hf O Hf O O O O O O Hf Hf Hf O Hf Hf O O O O O O O O O Hf Hf Hf O O O O Hf Hf O O O Hf O O Hf O Hf Hf O Hf O O O O Hf O O O O O O Ba O O O Tl Tl O O Tl Tl Ba Tl Tl O O Ba Ba Ba Ba", "tags": "000111001000100001110011001000101100001100001110000111111100111110111110122111221122221221111121112222111211111111122221222222111121212122122222111111111111111111111", "positions_angstrom": [[5.39, 8.342, 5.891], [2.246, 3.444, 5.975], [2.34, 6.485, 7.959], [3.581, 9.056, 10.971], [9.092, 5.158, 10.809], [6.219, 9.732, 13.722], [1.194, 2.421, 5.257], [0.856, 8.887, 6.474], [7.756, 4.43, 10.143], [4.861, 2.137, 6.59], [2.404, 6.354, 6.33], [0.125, 1.775, 7.582], [9.568, 9.484, 10.554], [1.341, 10.381, 6.036], [5.27, 7.155, 8.207], [6.27, 3.005, 6.602], [5.158, 4.375, 8.45], [3.293, 3.762, 10.11], [1.862, 1.117, 11.181], [4.084, 0.665, 14.266], [3.773, 2.955, 5.682], [7.704, 4.504, 8.485], [8.733, 10.266, 12.936], [3.488, 4.746, 12.676], [3.962, 6.274, 5.961], [1.108, 8.76, 8.071], [2.492, 8.059, 10.231], [6.443, 4.4, 7.454], [5.823, 9.786, 6.505], [7.312, 9.922, 5.916], [7.307, 0.326, 10.201], [1.628, 7.661, 5.735], [2.013, 4.332, 16.513], [6.885, 1.731, 10.841], [0.986, 2.712, 8.562], [5.941, 8.342, 9.062], [6.418, 5.698, 6.462], [5.719, 9.681, 8.134], [3.07, 0.088, 10.812], [0.182, 8.404, 12.846], [4.353, 1.982, 8.141], [0.433, 1.247, 6.079], [5.031, 0.62, 6.031], [8.786, 10.09, 6.469], [10.055, 9.667, 12.134], [5.039, 8.639, 10.383], [3.792, 8.908, 12.598], [1.553, 7.498, 8.973], [9.752, 8.802, 6.206], [9.444, 0.815, 5.617], [1.853, 4.984, 5.64], [2.635, 3.952, 11.596], [0.108, 5.129, 10.254], [4.558, 9.65, 13.969], [0.658, 0.422, 12.013], [2.333, 2.402, 12.098], [7.367, 0.413, 13.569], [5.464, 2.336, 10.377], [0.121, 3.906, 9.21], [8.699, 10.322, 8.084], [7.512, 8.312, 9.433], [6.458, 4.978, 10.842], [4.13, 8.597, 15.108], [0.4, 6.596, 9.645], [1.428, 1.732, 9.757], [2.088, 3.343, 7.574], [1.178, 4.763, 11.447], [8.334, 9.748, 9.556], [4.548, 3.134, 9.29], [8.033, 2.842, 10.56], [6.752, 1.502, 12.447], [5.295, 6.881, 6.605], [3.483, 7.498, 22.036], [7.744, 0.536, 25.738], [7.416, 9.286, 23.925], [4.71, 5.779, 21.599], [7.272, 0.55, 20.276], [0.718, 7.549, 22.14], [10.185, 0.54, 25.688], [4.887, 9.292, 23.729], [3.288, 5.918, 19.981], [2.083, 4.041, 20.18], [1.054, 4.036, 24.214], [2.493, 4.034, 25.74], [4.934, 7.54, 25.687], [8.89, 5.786, 25.314], [8.532, 2.23, 20.109], [7.744, 4.036, 25.743], [2.167, 2.286, 23.926], [9.972, 2.175, 21.597], [7.102, 7.725, 20.122], [2.424, 5.905, 16.251], [7.31, 3.944, 20.345], [5.989, 0.576, 22.039], [2.494, 0.535, 25.74], [7.137, 0.722, 18.27], [0.791, 9.211, 20.097], [0.755, 0.506, 22.03], [7.416, 2.287, 23.927], [3.638, 5.785, 25.315], [3.639, 9.284, 25.314], [6.304, 4.037, 24.215], [3.296, 8.982, 19.966], [10.009, 5.747, 21.687], [9.884, 9.308, 21.537], [2.166, 9.286, 23.926], [0.728, 2.164, 19.977], [6.024, 7.586, 21.994], [8.461, 9.344, 19.978], [0.839, 3.982, 21.968], [0.719, 5.881, 20.085], [6.03, 4.038, 22.094], [5.952, 2.398, 20.071], [8.79, 4.164, 21.674], [4.594, 2.309, 21.595], [1.053, 0.536, 24.215], [8.89, 2.286, 25.316], [10.185, 4.041, 25.684], [10.139, 2.293, 23.73], [8.775, 7.249, 21.263], [7.745, 7.536, 25.74], [1.054, 7.536, 24.212], [8.889, 9.286, 25.314], [2.494, 7.534, 25.738], [10.138, 9.295, 23.728], [10.138, 5.794, 23.729], [4.604, 9.293, 21.621], [3.287, 2.382, 19.925], [8.756, 0.492, 21.834], [2.078, 7.509, 20.613], [2.166, 5.784, 23.925], [2.106, 0.465, 20.001], [6.304, 7.536, 24.214], [1.722, 4.11, 18.15], [6.303, 0.535, 24.214], [6.2, 5.748, 20.144], [7.417, 5.785, 23.928], [10.185, 7.541, 25.685], [3.482, 0.515, 21.578], [3.639, 2.285, 25.316], [4.889, 2.291, 23.731], [4.934, 4.04, 25.687], [4.935, 0.537, 25.686], [4.888, 5.794, 23.73], [2.616, 0.369, 18.12], [7.676, 1.361, 14.812], [9.239, 3.381, 13.743], [8.239, 4.522, 18.627], [0.553, 3.96, 15.804], [3.201, 3.281, 16.034], [1.948, 1.048, 15.426], [5.996, 6.416, 12.482], [5.892, 9.374, 20.076], [6.844, 7.558, 18.134], [8.26, 7.093, 14.592], [8.249, 9.492, 17.23], [4.068, 7.927, 17.545], [6.491, 5.329, 17.272], [10.21, 6.191, 17.753], [7.458, 4.901, 14.269], [3.524, 4.091, 21.735], [2.193, 6.949, 13.818], [4.697, 1.777, 17.775], [9.666, 2.474, 17.802], [5.084, 3.174, 14.06]]}, "structure_after_r2SCAN": {"cell_angstrom": [10.5, 10.5, 31.0], "elements": "O Si O Si O O O Si Si Si Si O O O O O O O Si O O O O O O O O Si Si O O O Si Si Si Si O O O O O Si O Si Si O O Si O O O Si Si Si O O Si O O O O O O O O O O Si Si O O Si O O O Hf Hf O O O O Hf Hf O O Hf O O O Hf Hf O Hf O O O O O O Hf Hf Hf O Hf Hf O O O O O O O O O Hf Hf Hf O O O O Hf Hf O O O Hf O O Hf O Hf Hf O Hf O O O O Hf O O O O O O Ba O O O Tl Tl O O Tl Tl Ba Tl Tl O O Ba Ba Ba Ba", "tags": "000111001000100001110011001000101100001100001110000111111100111110111110122111221122221221111121112222111211111111122221222222111121212122122222111111111111111111111", "positions_angstrom": [[5.39, 8.342, 5.891], [2.246, 3.444, 5.975], [2.34, 6.485, 7.959], [3.567, 8.984, 10.975], [9.079, 5.136, 10.803], [6.182, 9.539, 13.6], [1.194, 2.421, 5.257], [0.856, 8.887, 6.474], [7.72, 4.439, 10.15], [4.861, 2.137, 6.59], [2.404, 6.354, 6.33], [0.125, 1.775, 7.582], [9.602, 9.47, 10.459], [1.341, 10.381, 6.036], [5.27, 7.155, 8.207], [6.27, 3.005, 6.602], [5.158, 4.375, 8.45], [3.26, 3.765, 10.052], [1.842, 1.095, 11.151], [3.983, 0.293, 14.302], [3.773, 2.955, 5.682], [7.704, 4.504, 8.485], [8.699, 10.127, 12.816], [3.488, 4.703, 12.612], [3.962, 6.274, 5.961], [1.108, 8.76, 8.071], [2.497, 8.009, 10.21], [6.443, 4.4, 7.454], [5.823, 9.786, 6.505], [7.312, 9.922, 5.916], [7.295, 0.318, 10.165], [1.628, 7.661, 5.735], [1.656, 3.709, 16.01], [6.846, 1.694, 10.841], [0.986, 2.712, 8.562], [5.941, 8.342, 9.062], [6.418, 5.698, 6.462], [5.719, 9.681, 8.134], [3.028, 0.018, 10.891], [0.332, 8.444, 12.668], [4.353, 1.982, 8.141], [0.433, 1.247, 6.079], [5.031, 0.62, 6.031], [8.786, 10.09, 6.469], [10.069, 9.657, 12.029], [5.031, 8.664, 10.363], [3.763, 8.696, 12.562], [1.553, 7.498, 8.973], [9.752, 8.802, 6.206], [9.444, 0.815, 5.617], [1.853, 4.984, 5.64], [2.615, 3.948, 11.536], [0.086, 5.14, 10.235], [4.548, 9.337, 13.93], [0.546, 0.52, 11.93], [2.352, 2.386, 12.041], [7.333, 0.205, 13.504], [5.417, 2.319, 10.407], [0.121, 3.906, 9.21], [8.699, 10.322, 8.084], [7.511, 8.303, 9.417], [6.443, 5.004, 10.853], [4.209, 8.217, 15.016], [0.375, 6.599, 9.618], [1.477, 1.706, 9.711], [2.088, 3.343, 7.574], [1.169, 4.765, 11.415], [8.324, 9.736, 9.534], [4.542, 3.134, 9.286], [7.974, 2.835, 10.577], [6.741, 1.382, 12.436], [5.295, 6.881, 6.605], [2.979, 6.634, 21.387], [7.229, -0.356, 25.084], [6.901, 8.394, 23.271], [4.204, 4.899, 20.948], [6.788, -0.356, 19.65], [0.222, 6.667, 21.49], [9.67, -0.351, 25.033], [4.372, 8.4, 23.075], [2.81, 5.065, 19.347], [1.576, 3.15, 19.564], [0.538, 3.144, 23.56], [1.978, 3.142, 25.086], [4.419, 6.648, 25.033], [8.374, 4.894, 24.66], [8.017, 1.333, 19.454], [7.229, 3.144, 25.088], [1.651, 1.394, 23.272], [9.457, 1.303, 20.942], [6.645, 6.815, 19.525], [2.168, 5.26, 15.838], [6.798, 3.059, 19.676], [5.492, -0.334, 21.376], [1.979, -0.357, 25.086], [6.702, -0.219, 17.616], [0.279, 8.335, 19.446], [0.25, -0.37, 21.361], [6.901, 1.395, 23.272], [3.123, 4.893, 24.661], [3.124, 8.392, 24.66], [5.788, 3.145, 23.561], [2.781, 8.144, 19.328], [9.508, 4.851, 21.056], [9.39, 8.417, 20.889], [1.651, 8.394, 23.271], [0.224, 1.322, 19.343], [5.526, 6.703, 21.356], [7.972, 8.448, 19.343], [0.32, 3.098, 21.341], [0.23, 5.0, 19.478], [5.524, 3.131, 21.428], [5.464, 1.484, 19.406], [8.274, 3.282, 21.002], [4.098, 1.432, 20.935], [0.538, -0.356, 23.56], [8.375, 1.394, 24.661], [9.67, 3.149, 25.03], [9.624, 1.401, 23.076], [8.29, 6.365, 20.653], [7.229, 6.644, 25.085], [0.539, 6.644, 23.558], [8.374, 8.394, 24.66], [1.978, 6.642, 25.084], [9.623, 8.403, 23.074], [9.622, 4.903, 23.074], [4.105, 8.418, 20.968], [2.788, 1.505, 19.286], [8.253, -0.393, 21.189], [1.579, 6.643, 19.968], [1.651, 4.892, 23.271], [1.58, -0.392, 19.378], [5.788, 6.644, 23.56], [1.204, 3.368, 17.569], [5.788, -0.357, 23.559], [5.707, 4.87, 19.517], [6.901, 4.893, 23.274], [9.67, 6.649, 25.03], [2.988, -0.357, 20.936], [3.124, 1.393, 24.662], [4.373, 1.4, 23.077], [4.419, 3.148, 25.032], [4.42, -0.355, 25.032], [4.372, 4.902, 23.076], [1.981, -0.407, 17.47], [7.689, 1.077, 14.783], [9.12, 3.021, 13.361], [7.816, 3.658, 18.008], [0.258, 3.436, 15.172], [2.817, 2.623, 15.594], [1.5, 0.435, 15.09], [6.038, 6.226, 12.776], [5.388, 8.442, 19.394], [6.498, 6.603, 17.532], [8.972, 6.486, 14.374], [7.627, 8.517, 16.549], [3.839, 6.951, 17.19], [6.212, 4.465, 16.443], [9.674, 5.285, 17.27], [7.466, 4.669, 14.328], [3.017, 3.213, 21.095], [2.082, 6.77, 13.655], [4.239, 0.815, 17.124], [9.043, 1.528, 17.103], [4.699, 2.76, 13.863]]}, "run_times": ["melt and quench of 2 cells with the learned potential PET-MAD, 64 runs (165 atoms): 3,746 to 5,618 s each on 4 vCPUs (AMD EPYC).", "r²SCAN relaxation, 124 runs (165 atoms): 135 to 843 s each on 16 vCPUs (AMD EPYC, Intel Xeon).", "HSE06 single point, 4 runs (165 atoms): 507 to 550 s each on 16 vCPUs (AMD EPYC)."]}